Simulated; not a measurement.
{"title": "Selective deposition: AlEt₃ [triethylaluminium] on a layer of the inhibitor aniline on bare Ru(0001)", "layer": {"each_molecule_binds_by": "aniline → C₆H₆N* + ½ H₂", "molecules_in_the_full_cell": 3, "molecules_per_nm2": 1.9, "note": "The layer is taken as given here, whether or not it would form and last at a process's temperature."}, "notation": "A star marks what is bound to the surface, and an inhibitor's group is written as its formula in square brackets.", "series": [{"series": "Selective deposition: AlEt₃ [triethylaluminium] on a layer of aniline on each surface", "what_changes": "the surface"}, {"series": "Selective deposition: each precursor on a layer of aniline on bare Ru(0001)", "what_changes": "the precursor"}, {"series": "Selective deposition: AlEt₃ [triethylaluminium] on a layer of each inhibitor on bare Ru(0001)", "what_changes": "the inhibitor"}], "method": {"slab": "The slab was cut from the bulk crystal, with 4 atomic layers. The lowest 2 are held at the bulk's places. Its pattern was then repeated in a wider cell. Learned potentials proposed the layer's packing. For this record DFT relaxed all but the 50 held atoms of the slab's 139 (Ru₁₀₀C₁₈H₁₈N₃), in a periodic cell of 13.49 by 13.49 Å at 120° (1.57 nm²) that is 25 Å high. Those atoms and that height are the full layer's.", "dft": "Plane-wave PAW DFT, with a cutoff of 510 eV (around which the plane waves fade out), a 2×2 mesh of k-points shifted from Γ by 0.5 and 0.5 of a step, Gaussian smearing of 0.2 eV and a dipole correction. Each gas is one molecule in a box, at the same cutoff. Structures were converged on r²SCAN+rVV10's own forces, to 0.05 eV/Å, or at worst 0.1, unless a doubt says otherwise, by our optimiser, in which a learned potential only chooses the next point. Each energy is then a single point with a search for lower electronic states, magnetic ones included. The values in optB88-vdW and rev-vdW-DF2 are such single points on r²SCAN+rVV10's structures, and not those methods' own minima or saddles.", "search": "The structures were proposed by the potential PET-MAD (PET-MAD-S 1.6, learned from r²SCAN without spin), with D3(BJ) added. For binding, the whole precursor was dropped on the layer from up to 32 starts, and the lowest were briefly annealed with the layer. A reaction's own start counts as bound too, unless the potential's way in to it has a hump that would hinder it. A lower start behind such a hump is noted, or listed as a reaction if it binds by over 1.8 eV. Each search's energies count from the lowest, in DFT, of a few forms of the layer alone, among them any lower one that it had itself made. These reactions were searched, unless a note says otherwise: the sort that is fastest on the clean face and up to two others, at the roomiest places that the layer leaves, and the likeliest of a few sorts of attack on the inhibitor. For each, the precursor was lowered into the layer from up to 32 starts, held with its bonds half made, and annealed. The lowest structures were climbed to saddles, or scanned along those bonds. Where the top was low, the precursor was also drawn back out by stages, to look for a higher point on its way in. DFT then converged the best path's top and its products, but didn't follow the path between them. A saddle has a negative curvature in DFT along the reacting bonds, and may have soft unstable motions besides. Where none was reached, the top is a structure that springs held, without the springs' energy, which can lie above or below the true saddle. Where the way in has a top too, the values are for the one whose free energy at 500 K is estimated to be higher, and each rate takes whichever is higher by its own method and temperature. A second learned potential also annealed some of the best structures, and its structure is used where DFT found that clearly lower. A lower pose or path, or another reaction altogether, may exist.", "states": "All of these are r²SCAN+rVV10's, unless a key names another method. An atom's number is its place in the cell, and a bonded neighbour is any atom within about 1.3 times the sum of the covalent radii, which at a saddle can be a mere contact. Energies count from the surface before the step, with any arriving gas far away. The dipole is the whole cell's, and is positive where its positive end is on top. The room above a site is the mean distance to the inhibitors' nearest heavy atom from points 1.5, 3 and 4.5 Å above it, each counted up to 6 Å. Positions are those of the precursor and the atoms that hold it, with the vacuum along +z.", "rates": "Rates are by transition-state theory, from each named method's energies on r²SCAN+rVV10's structures, with a value for each temperature. The spread is the range of the methods' logarithms. rev-vdW-DF2 and optB88-vdW are close kin, so their agreement shows little. Gases are ideal, with their translation, rigid rotation, symmetry number and spin. Estimated vibrations come from a rule of ours, which turns a gas's rigid motions into soft vibrations and is fitted to calculated ones, so their prefactors are only typical ones. On 919 calculated states, most of them outside that fit, it misses the free energy's thermal part by 12% on average (about 13-fold in a rate at 280 °C), and by far more with bulky ligands, so it's shifted to match a like calculated state where there is one. For a bulky precursor that is bonded or reacting on an insulator's layer, that shift instead comes from fits of ours to how tightly its structure is held, made on about 4,000 calculated states. With each face left out in turn, they miss those states' thermal part by 5% on average (about threefold in a rate at 250 °C). They're less sure in the most crowded states, and at a top that is no saddle. On a conductor's layer the same fits are used, and are less sure, since they were made on insulators. They're corrected there by half of their mean miss on the clean face, for that precursor or else for others. Every site is taken to cover 0.2 nm², to match the calculated one, to ignore its neighbours and to trap each molecule that strikes it while it's empty. Desorption follows from that by detailed balance. “At once” marks a constant over kT/h, about 10¹³ s⁻¹, where this theory fails and no spread is given. A reaction's rate is how fast an unreacted site is converted for good, if that were its only reaction. A product can fall back until its by-product leaves, or until a further step uses it up, which is assumed to take a second. Only the time that a site spends unreacted is counted, so a rate can exceed that step's. The rate includes the wait for a molecule, so it can't exceed the collisions, and methods that all reach that limit may still differ on the barrier. Tunnelling, other conformers and a weakly bound molecule's free gliding are left out, so the spread isn't the whole error. These are single steps on an ideal face, and not rates of growth."}, "known_errors": ["This method's transition states missed our check against measurements: r²SCAN+rVV10 put 18 of 19, mostly of small molecules on silicon and metals, lower against the gas than experiments do, and was off by 0.38 eV on average (76% of their mean size, or 3.7 decades in a rate at 250 °C), and rev-vdW-DF2 by 0.30 eV (59%). A second check judged r²SCAN+rVV10's mean errors by pass marks that we fixed beforehand. Its measurements are mostly of small molecules, and its desorptions mostly of weakly bound ones, near 200 K. The 55 free-energy barriers to desorption from metals were 22% off, mostly too high, which passes, but is no better than guessing one value for all (rev-vdW-DF2 was 30% off, mostly too low, and misses). Without Au and Ag r²SCAN+rVV10's error is 32%, which would miss. The 31 on bare oxides and graphite were 18% off, which passes (rev-vdW-DF2 was 29% off, and misses). The 20 prefactors of desorption were 1.5 decades off, mostly too high, which only just passes, but is no better than guessing one value for all. The 16 free-energy barriers to a first reaction on metals were 26% off, mostly too low, which misses (rev-vdW-DF2 was 26% off, mostly too low, and misses). The 14 free-energy barriers to a layer's decomposition on metals were 51% off, mostly too high, which misses, and is no better than guessing one value for all (rev-vdW-DF2 was 50% off, and misses). The worst was four times too high, in a perfect layer that left its fragments no free site, and 3 more layers gave no value. The 10 chances that a precursor reacts at a collision were 4.2 decades off, too high in 8, which misses, and is no better than guessing one value for all (rev-vdW-DF2 was 4.0 decades off, too high in 8, and misses). About half of those references are our estimates from the dose that saturates a face, whereas the calculation is for its best site. The 12 chances that H₂ or CH₄ reacts at a collision with a metal were 1.6 decades off, too high in 12, which passes (rev-vdW-DF2 was 1.0 decades off, too high in 10, and passes). The 43 full layers' densities were 27% off, which misses. On metals the outcome was right for 42 of 43 molecules that react on heating, and 18 of 27 that leave whole, which misses. Another 5 of its slowest cases hadn't ended. No rate was checked for a precursor of Mo, Ru or Hf, on a native oxide, or for any precursor on a layer.", "The layer is one packing in a small periodic cell, on an ideal slab, and a missing molecule repeats in every cell. A real layer has a range of gaps, and boundaries and dirt, and can spread aside to make room. A co-reactant can also change it, as by hydrolysing a silane's remaining ligands. So these numbers don't say whether a real film grows. No barrier in a layer has been checked against a measurement.", "Forty cases on layers were searched again, from another seed and with twice the effort. In r²SCAN+rVV10, 76 bound states moved by 0.06 eV on average (5% of the binding), and three were lower by 0.2 to 0.9 eV. 126 reactions' tops moved by 0.15 eV (13% of their mean distance from the gas's level): 12 were lower by 0.2 to 1.3 eV, and 14 higher by 0.2 to 1.0. So the fastest rate at 250 °C moved over a hundredfold on 17 of 75 faces. Both searches share their potentials and their rules for sites, and can miss the same path.", "Outside the rates, energies are electronic ones, extrapolated to no smearing, with no zero-point, thermal or entropy terms and no spin–orbit coupling. They hold for this slab and coverage, and the slab's size wasn't varied for this case.", "These are calculated steps on ideal slabs, and no forecast of whether or where a film grows, even where the methods agree. A rule that we built on such steps called 22 of 50 published cases of selective deposition rightly (44%), where always saying “no selectivity” gets 25."], "on_the_full_layer": {"the_layer_alone": {"room_above_the_roomiest_site_Å": 3.2, "work_function_eV": 3.72, "dipole_e_Å": 1.22}, "binding": {"value": {"quantity": "adsorption energy of the whole precursor, which is negative where it binds", "eV": {"r²SCAN+rVV10": -1.88, "optB88-vdW": -1.79, "rev-vdW-DF2": -1.59}, "agreement": "The slab's 3 methods with dispersion agree on the sign, and span 0.29 eV, or 15% of r²SCAN+rVV10's value."}, "held_by": "bonding of its Al to an inhibitor's N", "shortest_distances_Å": {"its Al to an inhibitor's N": 1.99}, "height_of_its_Al_above_the_undisturbed_layer's_highest_heavy_atom_Å": 1.6, "bader_charge_of_the_bound_molecule_e": 0.03}, "reactions": [{"sort": "scission of its Al–Et bond", "equation": "AlEt₃ → AlEt₂* + Et*"}, {"sort": "an attack at the inhibitor's own N–H", "equation": "[C₆H₅N]H* + AlEt₃ → [C₆H₅N]AlEt₂* + C₂H₆"}], "not_searched": ["The clean face's reaction AlEt₃ → AlC₄H₉* + C₂H₅* + H*, in which further bonds part too wasn't searched here."], "rates": {"celsius": [150, 250, 350], "gas_pressure_Pa": 10, "log10_collisions_with_a_site_per_second": [4.4, 4.3, 4.3], "the_whole_molecule": {"vibrations": "estimated", "entropy_of_adsorption_J_per_mol_K_at_250_C_and_1_bar": -217, "desorption": {"log10_prefactor_per_second_at_250_C": 19.5, "arrhenius_activation_energy_eV_at_250_C": {"r²SCAN+rVV10": 1.82, "rev-vdW-DF2": 1.53, "optB88-vdW": 1.74}, "log10_rate_constant_per_second": {"r²SCAN+rVV10": [-2.3, 1.9, 4.7], "rev-vdW-DF2": [1.2, 4.7, 7.1], "optB88-vdW": [-1.2, 2.7, 5.4], "spread": [3.5, 2.8, 2.4]}}, "log10_share_of_sites_taken_if_it_did_not_react": {"r²SCAN+rVV10": [0.0, 0.0, -0.6], "rev-vdW-DF2": [0.0, -0.5, -2.8], "optB88-vdW": [0.0, 0.0, -1.1], "spread": [0.0, 0.5, 2.2]}}, "reactions": [{"equation": "AlEt₃ → AlEt₂* + Et*"}, {"equation": "[C₆H₅N]H* + AlEt₃ → [C₆H₅N]AlEt₂* + C₂H₆, where the inhibitor's group is in square brackets", "vibrations": "estimated", "over_its_transition_state_from_the_bound_molecule": {"log10_prefactor_per_second_at_250_C": 12.9, "arrhenius_activation_energy_eV_at_250_C": {"r²SCAN+rVV10": 1.04, "rev-vdW-DF2": 0.93, "optB88-vdW": 0.98}, "log10_rate_constant_per_second": {"r²SCAN+rVV10": [0.6, 2.9, 4.6], "rev-vdW-DF2": [1.9, 4.0, 5.4], "optB88-vdW": [1.3, 3.5, 5.0], "spread": [1.3, 1.1, 0.8]}}, "log10_reverse_rate_constant_per_second": {"r²SCAN+rVV10": [0.2, 2.6, 4.2], "rev-vdW-DF2": [0.0, 2.4, 4.1], "optB88-vdW": [-0.9, 1.7, 3.5], "spread": [1.1, 0.9, 0.7]}, "log10_chance_that_a_colliding_molecule_reacts_before_it_leaves": {"r²SCAN+rVV10": [0.0, 0.0, -0.4], "rev-vdW-DF2": [-0.1, -0.8, -1.7], "optB88-vdW": [0.0, -0.1, -0.5], "spread": [0.1, 0.8, 1.3]}, "log10_rate_per_site_per_second_if_it_were_the_only_reaction": {"r²SCAN+rVV10": [0.6, 2.9, 3.8], "rev-vdW-DF2": [1.9, 3.4, 2.6], "optB88-vdW": [1.3, 3.4, 3.7], "spread": [1.3, 0.5, 1.2]}}]}}, "on_the_layer_with_one_molecule_missing": {"the_layer_alone": {"room_above_the_roomiest_site_Å": 4.9, "work_function_eV": 4.07, "dipole_e_Å": 0.94}, "binding": {"value": {"quantity": "adsorption energy of the whole precursor, which is negative where it binds", "eV": {"r²SCAN+rVV10": -2.7, "optB88-vdW": -2.16, "rev-vdW-DF2": -2.21}, "agreement": "The slab's 3 methods with dispersion agree on the sign, and span 0.54 eV, or 20% of r²SCAN+rVV10's value."}, "held_by": "bonding of its Al to the face's Ru and bonding of its C to the face's Ru", "shortest_distances_Å": {"its Al to the face's Ru": 2.5}, "height_of_its_Al_above_the_undisturbed_layer's_highest_heavy_atom_Å": -0.2, "bader_charge_of_the_bound_molecule_e": 0.44}, "reactions": [{"sort": "scission of its Al–Et bond", "equation": "AlEt₃ → AlEt₂* + Et*", "outcome": "DFT converged a saddle. On the way in between the inhibitors, the potential found no hump that lay above both its own top of the reaction and a level 1.1 eV under the gas. That top lies below the bound precursor, so no barrier from there was found.", "doubts": ["Some of these results are doubtful; see the notes after them."], "values": [{"quantity": "energy of the saddle, from the layer and the gas apart", "eV": {"r²SCAN+rVV10": -2.82, "optB88-vdW": -2.28, "rev-vdW-DF2": -2.36}, "agreement": "The slab's 3 methods with dispersion agree on the sign, and span 0.54 eV, or 19% of r²SCAN+rVV10's value."}, {"quantity": "reaction energy with all the products on the surface, from the layer and the gas apart", "eV": {"r²SCAN+rVV10": -2.89, "optB88-vdW": -2.37, "rev-vdW-DF2": -2.44}, "agreement": "The slab's 3 methods with dispersion agree on the sign, and span 0.52 eV, or 18% of r²SCAN+rVV10's value."}], "states": [{"state": "the reaction's top", "energy_eV": -2.82, "lengths_Å": {"Al127–C129": 3.67, "Al127–Ru81": 3.18, "C129–Ru81": 2.18}, "height_of_its_Al_above_the_undisturbed_layer's_highest_heavy_atom_Å": -0.1, "bonded_neighbours_Å": {"Ru81": "C129 2.18, 9 Ru at 2.59 to 2.79", "Al127": "C136 1.98, C143 2.13, Ru85 2.41, Ru90 2.51, Ru89 3.00", "C129": "H133 1.10, H134 1.16, C128 1.53, Ru81 2.18, Ru82 2.39"}, "bader_charges_e": {"Ru81": 0.08, "Al127": 2.09, "C129": -0.25}, "work_function_eV": 3.73, "dipole_e_Å": 1.22}, {"state": "the products on the surface", "energy_eV": -2.89, "lengths_Å": {"Al127–C129": 4.19, "Al127–Ru81": 3.64, "C129–Ru81": 2.18}, "height_of_its_Al_above_the_undisturbed_layer's_highest_heavy_atom_Å": -0.2, "bonded_neighbours_Å": {"Ru81": "C129 2.18, 9 Ru at 2.58 to 2.78", "Al127": "C143 1.98, C136 2.13, Ru90 2.48, Ru85 2.55, Ru89 2.62", "C129": "H133 1.10, H134 1.15, C128 1.52, Ru81 2.18, Ru82 2.39"}, "bader_charges_e": {"Ru81": 0.11, "Al127": 2.11, "C129": -0.25}, "work_function_eV": 3.76, "dipole_e_Å": 1.2}], "positions_Å": {"the reaction's top": "Ru81 10.74 3.10 12.40; Ru82 8.15 3.11 12.29; Ru85 13.53 3.06 12.27; Ru89 14.82 5.43 12.31; Ru90 12.13 5.50 12.41; Al127 13.02 4.17 14.35; C128 9.80 1.71 15.07; C129 9.55 2.96 14.22; H130 9.18 1.70 15.97; H131 9.57 0.77 14.53; H132 10.85 1.64 15.35; H133 9.79 3.86 14.79; H134 8.40 3.04 14.18; C135 15.05 3.37 16.33; C136 13.53 3.47 16.13; H137 15.50 4.36 16.48; H138 15.33 2.76 17.19; H139 15.54 2.94 15.44; H140 13.09 2.47 16.19; H141 13.08 4.05 16.95; C142 12.81 6.84 15.48; C143 11.84 5.89 14.78; H144 13.70 6.33 15.85; H145 13.17 7.60 14.78; H146 12.35 7.34 16.34; H147 10.97 6.44 14.39; H148 11.38 5.20 15.50"}, "notes_on_the_results": {"doubts": ["Its saddle wasn't followed down to the reactants and the products."]}}], "not_searched": ["No further reaction was searched, since in the learned potential the precursor reacts freely with the face itself."], "rates": {"celsius": [150, 250, 350], "gas_pressure_Pa": 10, "log10_collisions_with_a_site_per_second": [4.4, 4.3, 4.3], "the_whole_molecule": {"vibrations": "estimated", "entropy_of_adsorption_J_per_mol_K_at_250_C_and_1_bar": -230, "desorption": {"log10_prefactor_per_second_at_250_C": 20.2, "arrhenius_activation_energy_eV_at_250_C": {"r²SCAN+rVV10": 2.64, "rev-vdW-DF2": 2.14, "optB88-vdW": 2.1}, "log10_rate_constant_per_second": {"r²SCAN+rVV10": [-11.3, -5.2, -1.2], "rev-vdW-DF2": [-5.4, -0.5, 2.8], "optB88-vdW": [-4.9, -0.1, 3.2], "spread": [6.4, 5.1, 4.4]}}, "log10_share_of_sites_taken_if_it_did_not_react": {"r²SCAN+rVV10": [0.0, 0.0, 0.0], "rev-vdW-DF2": [0.0, 0.0, 0.0], "optB88-vdW": [0.0, 0.0, 0.0], "spread": [0.0, 0.0, 0.0]}}, "reactions": [{"equation": "AlEt₃ → AlEt₂* + Et*", "note": "By r²SCAN+rVV10 at 150 °C its product mostly falls back, so its rate rests on the assumed further step, and would be higher if that is quicker, as when its parts move apart on the metal or one of them desorbs.", "vibrations": "estimated", "over_its_transition_state_from_the_bound_molecule": {"log10_rate_constant_per_second": {"r²SCAN+rVV10": ["at once", "at once", "at once"], "rev-vdW-DF2": ["at once", "at once", "at once"], "optB88-vdW": ["at once", "at once", "at once"]}}, "log10_reverse_rate_constant_per_second": {"r²SCAN+rVV10": [12.1, 12.2, 12.3], "rev-vdW-DF2": [12.0, 12.2, 12.3], "optB88-vdW": [12.0, 12.1, 12.2], "spread": [0.1, 0.1, 0.1]}, "log10_rate_of_first_reaching_its_product_per_site_per_second": {"r²SCAN+rVV10": [4.4, 4.3, 4.3], "rev-vdW-DF2": [4.4, 4.3, 4.3], "optB88-vdW": [4.4, 4.3, 4.3], "spread": [0.0, 0.0, 0.0]}, "log10_rate_per_site_per_second": {"r²SCAN+rVV10": [2.7, 2.2, 1.9], "rev-vdW-DF2": [3.1, 2.6, 2.2], "optB88-vdW": [2.8, 2.3, 2.0], "spread": [0.4, 0.4, 0.3]}}]}}, "run_times": ["annealing of the layer with the learned potential PET-MAD and D3(BJ), 2 runs (126 to 139 atoms): 431 to 497 s each on 16 vCPUs (AMD EPYC).", "search for the precursor's poses on the layer with the learned potential PET-MAD and D3(BJ), 2 runs (148 to 161 atoms): 734 to 1,022 s each on 16 vCPUs (AMD EPYC, Intel Xeon).", "search for the precursor's reaction in the layer with the learned potential PET-MAD and D3(BJ), 3 runs (148 to 161 atoms): 1,699 to 3,742 s each on 16 vCPUs (AMD EPYC, Intel Xeon).", "r²SCAN+rVV10 relaxation of a molecule in the DFT code, with the learned potential PET-MAD choosing the steps, 2 runs (8 to 22 atoms): 22 to 40 s each on 8 vCPUs (AMD EPYC).", "r²SCAN+rVV10 single point of a molecule in the DFT code, with a search for lower electronic states, 2 runs (8 to 22 atoms): 29 to 35 s each on 8 vCPUs (AMD EPYC, Intel Xeon).", "r²SCAN+rVV10 relaxation, with the learned potential PET-MAD choosing the steps, 12 runs (126 to 161 atoms): 83 to 507 s each on 16 vCPUs (AMD EPYC, Intel Xeon).", "anneals by molecular dynamics, and relaxations with a learned potential, and not DFT, 7 runs (148 to 161 atoms): 150 to 241 s each on one shared H100.", "r²SCAN+rVV10 single point, with a search for lower electronic states, 11 runs (126 to 161 atoms): 1,040 to 5,112 s each on 16 vCPUs (AMD EPYC, Intel Xeon).", "r²SCAN+rVV10 search for a saddle in the DFT code, with the learned potential PET-MAD choosing the steps, 5 runs (148 to 161 atoms): 397 to 2,879 s each on 16 vCPUs (AMD EPYC, Intel Xeon).", "rev-vdW-DF2 single point, with a search for lower electronic states, 11 runs (126 to 161 atoms): 716 to 3,027 s each on 16 vCPUs (AMD EPYC, Intel Xeon).", "optB88-vdW single point, with a search for lower electronic states, 11 runs (126 to 161 atoms): 720 to 2,505 s each on 16 vCPUs (AMD EPYC, Intel Xeon).", "rev-vdW-DF2 single point of a molecule in the DFT code, with a search for lower electronic states, 2 runs (8 to 22 atoms): 22 to 35 s each on 8 vCPUs (AMD EPYC, Intel Xeon).", "optB88-vdW single point of a molecule in the DFT code, with a search for lower electronic states, 2 runs (8 to 22 atoms): 21 to 35 s each on 8 vCPUs (AMD EPYC, Intel Xeon)."]}